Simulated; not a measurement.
{"formula": "YRhGa4", "space_group": "Pmma", "property": "orbital make-up of the electronic states", "method": {"name": "r²SCAN, with Löwdin's projections of the states", "program": "our DFT code", "known_error": "In our tests on 61 crystals, our DFT code and VASP agreed within 0.05 eV on a centre and 1 point on a share nine times in ten, but another choice of orbitals often changes a share by 10 to 60% of itself, and typically moves a centre by 0.1 eV, or by 0.3 for an early metal's d and 0.7 for a metal's p."}, "notes": ["Our DFT code projects the states on free atoms' orbitals, made orthogonal by Löwdin's method, and our own script averages over energy, so counts and shares are approximate.", "A shell's centre is the mean energy of the middle 80% of its filled states, over all its element's atoms, and its marks are the means around their 10% and 90% points. Its count includes its share of the bonds, so a formally empty shell has one too.", "Energies are from the Fermi level, and states are counted down to −12 eV, or −17 for Y 4d, Ga 4s and Ga 4p. A shell may have gaps between its marks, so its centre is a mean and needn't be a level. Weight in a distant band can pull a mark far out, and the centre too.", "Densities of states are of both spins, and are converged to about 5%, except beside narrow peaks and in dips. Those at the Fermi level are averaged over about 0.1 eV, so beside a steep edge they take in its tail.", "The rest of the states lies in shells that aren't named, such as most elements' outer s, or in no orbital, as between the atoms. Most metals' empty p shells aren't projected on, so their neighbours' counts and shares take in part of that weight.", "The d shell of Y is wide enough to take in part of the neighbours' states, so its weight in the filled states and at the Fermi level can be too high."], "values": {"filled_shells": {"Y 4d": {"electrons_per_atom": 2.1, "centre_eV": -3.02, "lower_mark_eV": -7.4, "upper_mark_eV": -0.7}, "Rh 4d": {"electrons_per_atom": 8.3, "centre_eV": -3.64, "lower_mark_eV": -5.7, "upper_mark_eV": -1.8}, "Ga 4s": {"electrons_per_atom": 1.0, "centre_eV": -7.19, "lower_mark_eV": -10.3, "upper_mark_eV": -3.2}, "Ga 4p": {"electrons_per_atom": 2.1, "centre_eV": -4.01, "lower_mark_eV": -8.7, "upper_mark_eV": -1.2}}, "states_at_the_fermi_level_per_eV_per_atom": 0.32, "mean_states_per_eV_per_atom_in_ranges_from_the_fermi_level": {"−1.5 to 0 eV": 0.28, "−0.3 to 0 eV": 0.19, "0 to 0.3 eV": 0.43, "0 to 1.5 eV": 0.46}, "shares_at_the_fermi_level_percent": {"Ga 4p": 35, "Y 4d": 33, "Rh 4d": 16, "Ga 4s": 12, "the rest": 4}, "states_at_the_fermi_level_per_eV_per_atom_of_its_element": {"Y 4d": 0.64, "Rh 4d": 0.3, "Ga 4s": 0.06, "Ga 4p": 0.17}}, "structure": {"cell": {"a": 7.683, "b": 4.061, "c": 6.802}, "sites": [["Y", "2e", 0.25, 0, 0.3681], ["Rh", "2e", 0.25, 0, 0.7987], ["Ga", "2a", 0, 0, 0], ["Ga", "2f", 0.25, 0.5, 0.05], ["Ga", "4j", 0.0647, 0.5, 0.6763]], "relaxed_in": "r²SCAN", "starting_structure": "a calculated one from the Alexandria database"}, "ground_state": {"method": "r²SCAN", "program": "our DFT code", "energy_above_hull_meV_per_atom": 90, "magnetic_order": "none"}, "notes_on_the_results": {"notes": ["Within 1.5 eV of the Fermi level the density of states, per eV and atom and averaged over about 0.1 eV, is highest (0.54) at the lower end of that range. Within 1.5 eV of the Fermi level it is lowest (0.13) at −0.30 eV."]}, "run_times": {"this_property": ["Our DFT code, r²SCAN single point with density of states (12 atoms, 225 k-points, 1,440-point k-mesh for the density of states): 24 s on 16 vCPUs (AMD EPYC)."]}}